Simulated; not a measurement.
{"property": "the formation energy of a kink in a step, from a kinked vicinal face", "crystal": "fcc Cu", "terrace": "(100)", "step": "the step along [011]", "kinked_faces": "(29 -5 3)", "series": ["Kinks in the step along [011] on Cu(100), by the kinks' spacing", "Kinks every 4 periods in the step along [011] between the (100) terraces of fcc crystals, by the crystal"], "method": "Plane-wave PAW DFT in VASP 6.6.1, in r²SCAN+rVV10, PBEsol, RPBE and LDA, with the dataset Cu (made for PBE), a cutoff of 400 eV and 0.3 eV of first-order Methfessel–Paxton smearing, from which the energies are extrapolated to none. In rVV10, b is 11.95. PBEsol relaxed the atoms, keeping their symmetry, until no force passed 0.007 eV/Å, with rough real-space projectors and at least 8 k-points in the whole zone. Each method's energy is a single point on that structure, stretched to the method's own bulk lattice, on at least 40 k-points in PBEsol and as dense a mesh in the others. Each slab's energy includes a small correction for the truncation of its Ewald sum. The runs have no spin. There is no spin–orbit, zero-point or thermal term. No reconstruction was tried, though some real faces and edges have one.", "definitions": "At a kink a step moves sideways by one row of atoms. Its energy is that of a vicinal face with regularly kinked steps, less that of its terraces, from flat slabs, and less that of the same length of straight step, from a vicinal face with nearly the same terraces' width and thickness. It includes the kinks' interaction at this spacing. The distance between thermal kinks is an estimate for independent single kinks with no vibrational entropy: a × (1 + exp(ε/kT)/2), where a is the spacing of the edge's atoms and ε is the kink's energy. Each slab was cut from the bulk crystal with a centre of inversion, so that its two faces are alike, and no atom is held. Lengths are in Å, and atoms are listed from the outermost in. Neighbours are those within 3.03 Å as cut. An atom's move and the mean change in its distances to them are from the slab as cut. Its d centre is the mean energy of its filled d states, relative to the Fermi level.", "kink_energy_meV": {"r²SCAN+rVV10": 146, "PBEsol": 143, "RPBE": 110, "LDA": 159}, "changes_in_PBEsol's_kink_energy_in_numerical_checks": {"slabs about 9.5 Å thick in place of 12.5": "+3 meV (2%)", "a k-mesh about 1.25 times as coarse each way": "-38 meV (26%)", "a k-mesh about 1.54 times as dense each way": "-4 meV (3%)"}, "mean_distance_between_thermal_kinks_nm": {"25 °C": {"r²SCAN+rVV10": 37.0, "PBEsol": 33.0, "RPBE": 9.2, "LDA": 62.0}, "200 °C": {"r²SCAN+rVV10": 4.7, "PBEsol": 4.4, "RPBE": 2.1, "LDA": 6.5}, "400 °C": {"r²SCAN+rVV10": 1.8, "PBEsol": 1.7, "RPBE": 1.1, "LDA": 2.2}}, "straight_step's_energy_at_this_thickness_meV_per_period": {"r²SCAN+rVV10": 183, "PBEsol": 171, "RPBE": 126, "LDA": 180}, "in_PBEsol": {"kinked_slabs": [{"kinks'_spacing_ang": 10.1, "terraces'_mean_width_ang": 9.1, "missing_neighbours_per_kink_beyond_the_straight_step's": 1.0, "fall_in_the_kink's_energy_by_relaxation_meV": 27, "face": "(29 -5 3)", "atoms": {"Cu": 102}, "thickness_in_the_terrace's_layers": 7.0, "cell_ang": [[10.407, 0.0, 0.0], [0.918, 9.054, 0.0], [0.0, 0.0, 24.2]], "upper_face's_atoms_that_lack_neighbours": ["Cu at 8.91 3.09 18.04; 6 neighbours; moved by +0.03 -0.06 -0.15; bonds -2.9%; d centre -2.33 eV", "Cu at 0.91 2.51 17.94; 7 neighbours; moved by -0.01 -0.04 -0.13; bonds -2.1%; d centre -2.41 eV", "Cu at 3.35 1.91 17.83; 7 neighbours; moved by -0.02 -0.04 -0.12; bonds -1.9%; d centre -2.40 eV", "Cu at 5.80 1.32 17.73; 7 neighbours; moved by -0.01 -0.03 -0.10; bonds -1.6%; d centre -2.38 eV", "Cu at 8.25 0.73 17.62; 8 neighbours; moved by -0.01 -0.02 -0.09; bonds -1.2%; d centre -2.47 eV", "Cu at 0.30 0.14 17.52; 8 neighbours; moved by -0.01 -0.01 -0.07; bonds -1.0%; d centre -2.45 eV", "Cu at 3.67 8.59 17.40; 8 neighbours; moved by +0.00 -0.01 -0.07; bonds -1.0%; d centre -2.45 eV", "Cu at 6.12 7.99 17.29; 8 neighbours; moved by +0.00 +0.00 -0.06; bonds -1.0%; d centre -2.44 eV", "Cu at 8.58 7.40 17.17; 8 neighbours; moved by +0.01 +0.00 -0.06; bonds -1.0%; d centre -2.45 eV", "Cu at 11.03 6.82 17.06; 8 neighbours; moved by +0.01 +0.02 -0.05; bonds -1.1%; d centre -2.46 eV", "Cu at 3.06 6.21 16.94; 8 neighbours; moved by +0.00 +0.01 -0.04; bonds -1.1%; d centre -2.44 eV", "Cu at 5.51 5.61 16.83; 8 neighbours; moved by +0.00 +0.02 -0.04; bonds -1.0%; d centre -2.45 eV", "Cu at 7.96 5.00 16.76; 9 neighbours; moved by +0.00 +0.01 +0.01; bonds -0.3%; d centre -2.56 eV", "Cu at 10.42 4.44 16.67; 10 neighbours; moved by +0.01 +0.04 +0.05; bonds -0.1%; d centre -2.67 eV", "Cu at 2.46 3.83 16.55; 10 neighbours; moved by +0.01 +0.03 +0.04; bonds -0.2%; d centre -2.68 eV", "Cu at 4.89 3.23 16.43; 10 neighbours; moved by -0.01 +0.04 +0.05; bonds -0.2%; d centre -2.67 eV", "Cu at 7.30 2.62 16.29; 11 neighbours; moved by -0.04 +0.03 +0.03; bonds -0.5%; d centre -2.83 eV"]}], "straight_slab": {"terraces'_width_ang": 8.8, "face": "(7 -1 1)", "atoms": {"Cu": 25}, "thickness_in_the_terrace's_layers": 7.1, "cell_ang": [[2.524, 0.0, 0.0], [1.262, 9.013, 0.0], [0.0, 0.0, 24.0]], "upper_face's_atoms_that_lack_neighbours": ["Cu at 1.26 2.61 17.88; 7 neighbours; moved by +0.00 -0.04 -0.12; bonds -1.9%; d centre -2.40 eV", "Cu at 1.26 0.17 17.44; 8 neighbours; moved by +0.00 -0.01 -0.06; bonds -1.0%; d centre -2.45 eV", "Cu at 2.52 6.73 16.97; 8 neighbours; moved by +0.00 +0.02 -0.03; bonds -1.0%; d centre -2.44 eV", "Cu at 2.52 4.28 16.56; 10 neighbours; moved by +0.00 +0.03 +0.06; bonds +0.0%; d centre -2.66 eV"]}}, "bulk_lattices_ang": {"r²SCAN+rVV10": {"a": 3.571}, "PBEsol": {"a": 3.57}, "RPBE": {"a": 3.677}, "LDA": {"a": 3.528}}, "run_times": ["r²SCAN+rVV10 fit of a bulk lattice, in VASP (1 atoms): 269 s on 16 vCPUs (AMD EPYC).", "PBEsol fit of a bulk lattice, in VASP (1 atoms): 50 s on 16 vCPUs (AMD EPYC).", "RPBE fit of a bulk lattice, in VASP (1 atoms): 55 s on 16 vCPUs (AMD EPYC).", "LDA fit of a bulk lattice, in VASP (1 atoms): 34 s on 16 vCPUs (AMD EPYC).", "PBEsol relaxation of a slab, in VASP, 14 runs (4 to 25 atoms): 52 to 843 s each on 16 vCPUs (AMD EPYC).", "r²SCAN+rVV10 single point of a slab, in VASP, 13 runs (4 to 25 atoms): 203 to 1,679 s each on 16 vCPUs (AMD EPYC, Intel Xeon).", "PBEsol relaxation of a slab, in VASP, 2 runs (77 to 102 atoms): 843 to 3,172 s each on 32 vCPUs (AMD EPYC, Intel Xeon).", "r²SCAN+rVV10 single point of a slab, in VASP (102 atoms): 8,673 s on 32 vCPUs (AMD EPYC).", "PBEsol single point of a slab, in VASP, 16 runs (4 to 25 atoms): 69 to 2,375 s each on 16 vCPUs (AMD EPYC).", "PBEsol single point of a slab, in VASP, 4 runs (77 to 102 atoms): 5,308 to 33,950 s each on 32 vCPUs (AMD EPYC, Intel Xeon).", "RPBE single point of a slab, in VASP, 13 runs (4 to 25 atoms): 66 to 1,073 s each on 16 vCPUs (AMD EPYC).", "RPBE single point of a slab, in VASP (102 atoms): 6,289 s on 32 vCPUs (Intel Xeon).", "LDA single point of a slab, in VASP, 13 runs (4 to 25 atoms): 57 to 1,353 s each on 16 vCPUs (AMD EPYC).", "LDA single point of a slab, in VASP (102 atoms): 7,353 s on 32 vCPUs (AMD EPYC)."]}